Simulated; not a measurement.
{"formula": "TeOF2", "space_group": "Pnna", "property": "electric field gradients and quadrupole couplings", "method": {"name": "r²SCAN+rVV10", "program": "dft", "known_error": "In our tests on 74 crystals, 83 quadrupole couplings of various elements lay typically 10% from the measured ones, and within 25% four times in five, though small ones can be far off."}, "notes": ["The gradients are for atoms at rest. Vzz is the tensor's principal value of largest size. A coupling is the size of eQVzz/h, for the isotope's tabulated quadrupole moment Q (Stone, IAEA, INDC(NDS)-0833, 2021).", "Spin–orbit coupling is left out, which can move the gradients at and beside Te. In our tests it moved some heavy elements' by next to nothing, and Bi's in Bi₂Se₃ by over half.", "The remaining notes are on the crystal's structure and ground state.", "The gap of a halide in r²SCAN+rVV10 is typically 25 to 35% too narrow, by our tests."], "caution": "The crystal's structure or ground state is in some doubt; see the notes after the results.", "structure": {"cell": {"a": 7.319, "b": 4.738, "c": 7.868}, "sites": [["Te", "4c", 0.25, 0, 0.0821], ["O", "4d", 0.1476, 0.25, 0.25], ["F", "8e", -0.0201, 0.2308, 0.9092]], "relaxed_in": "r²SCAN+rVV10", "starting_structure": "a calculated one from the Alexandria database"}, "values": {"sites": {"Te": {"Vzz_1e21_V_per_m2": -42.6, "asymmetry": 0.26}, "O": {"Vzz_1e21_V_per_m2": 15.0, "asymmetry": 0.38, "Vzz_axis": "at 23° to its shortest bond (to Te)", "isotope": "17O", "quadrupole_coupling_size_MHz": 9.28, "highest_NQR_line_MHz": 2.71}, "F": {"Vzz_1e21_V_per_m2": 11.5, "asymmetry": 0.26}}}, "ground_state": {"method": "r²SCAN+rVV10", "program": "dft", "energy_above_hull_meV_per_atom": 115, "magnetic_order": "none"}, "notes_on_the_results": {"notes": ["By Löwdin's projections, O's p orbital along the axis of Vzz holds 1.41 electrons, and the two across it 1.81 each on average. These counts move charge from anions to cations, so they compare only between sites with like neighbours, and to about 0.03 electron. In our tests such counts followed large changes of a gradient, but not always those of about 10%.", "The remaining notes are on the crystal's structure and ground state.", "The crystal lies 115 meV per atom above another structure of this formula, a measured one (COD 1521091) in space group P2_1."]}, "run_times": {"this_property": ["r²SCAN+rVV10 single point with electric field gradients (16 atoms, 144 k-points): 27 s on 4 vCPUs (Intel Xeon).", "r²SCAN+rVV10 single point (16 atoms, 144 k-points): 40 s on 4 vCPUs (Intel Xeon).", "Together these used 4.5 vCPU-minutes."]}}